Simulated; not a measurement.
{"series": "Core levels of the products of the adsorption of the compounds SiX4 on bare Cu(111)", "what_changes": "the ligands", "about": "These values are gathered from the members' own records, and the series may have further members that aren't given here. A pair of members is compared in the methods that have both. The methods disagree on it if two put it in opposite orders, each by more than any stated margin, and it's otherwise too close to tell if one is within that margin. Signs are counted likewise. A percentage is null where the mean size is within the margin. Agreement between methods doesn't show that they're right.", "quantities": [{"quantity": "Si 2p3/2 binding energy from the Fermi level, in eV", "methods_and_checks": ["Plane-wave PAW DFT in VASP 6.6.1, as the difference of total energies with and without a core hole, corrected on a surface for the hole's periodic images. Each functional takes the same structure, which r²SCAN+rVV10 in our DFT code relaxed, mostly from a learned potential's proposal. Each element's binding energies are tied to one measured line, so the functionals' agreement on their size shows little, and it's their changes between members that test them. The runs have a frozen core, and on our test molecules r²SCAN's 2p shifts of Al, Si, P and S were on average 6 to 7% larger than all-electron PySCF's, by up to 0.6 eV, and some metals' were off by as large a share or more. A small shift whose initial- and final-state parts nearly cancel can be off by a larger one. A member with unlike atoms of an element gives the sort that its note names. Unless the quantity names an element, that atom can be of another element from one member to the next, as the one that binds comes first. Outside metals each face has its own zero, its vacuum level, so a change of binding energy between faces includes that of their potentials, and spectra wouldn't show it as it stands. Members can differ in their site and coverage, and their own records have the known errors."], "members": [{"member": "SiCl4", "note": "2p3/2 of Si in Cl3Si, bonded to 3 Cl, and to Cu of the surface; its sort is unchecked against measurements", "r²SCAN": 101.47, "RPBE": 101.39, "PBEsol": 101.41}, {"member": "SiBr4", "note": "2p3/2 of Si in Br3Si, bonded to 3 Br, and to 3 Cu of the surface; its sort is unchecked against measurements", "r²SCAN": 101.34, "RPBE": 101.27, "PBEsol": 101.33}, {"member": "SiI4", "note": "2p3/2 of Si in ISi, bonded to I, and to 3 Cu of the surface; its sort is unchecked against measurements", "r²SCAN": 99.36, "RPBE": 99.43, "PBEsol": 99.61}], "agreement": {"margin": 0.1, "all methods": {"on_each_member's_sign": {"agree": 3, "disagree": 0}, "on_each_pair's_order": {"agree": 2, "disagree": 0, "too_close_to_tell": 1}}, "RPBE against r²SCAN": {"on_each_member's_sign": {"agree": 3, "disagree": 0}, "on_each_pair's_order": {"agree": 3, "disagree": 0}, "mean_difference": -0.0267, "mean_absolute_difference_as_percent_of_the_mean_size": 0.1, "mean_absolute_difference_in_changes_between_members_as_percent_of_their_mean_size": 7.1}, "PBEsol against r²SCAN": {"on_each_member's_sign": {"agree": 3, "disagree": 0}, "on_each_pair's_order": {"agree": 2, "disagree": 0, "too_close_to_tell": 1}, "mean_difference": 0.06, "mean_absolute_difference_as_percent_of_the_mean_size": 0.1, "mean_absolute_difference_in_changes_between_members_as_percent_of_their_mean_size": 14.7}}}, {"quantity": "shift of the named atom's line from the free molecule's, in eV", "methods_and_checks": ["Plane-wave PAW DFT in VASP 6.6.1, as the difference of total energies with and without a core hole, corrected on a surface for the hole's periodic images. Each functional takes the same structure, which r²SCAN+rVV10 in our DFT code relaxed, mostly from a learned potential's proposal. Each element's binding energies are tied to one measured line, so the functionals' agreement on their size shows little, and it's their changes between members that test them. The runs have a frozen core, and on our test molecules r²SCAN's 2p shifts of Al, Si, P and S were on average 6 to 7% larger than all-electron PySCF's, by up to 0.6 eV, and some metals' were off by as large a share or more. A small shift whose initial- and final-state parts nearly cancel can be off by a larger one. A member with unlike atoms of an element gives the sort that its note names. Unless the quantity names an element, that atom can be of another element from one member to the next, as the one that binds comes first. Outside metals each face has its own zero, its vacuum level, so a change of binding energy between faces includes that of their potentials, and spectra wouldn't show it as it stands. Members can differ in their site and coverage, and their own records have the known errors."], "members": [{"member": "SiCl4", "note": "2p3/2 of Si in Cl3Si, bonded to 3 Cl, and to Cu of the surface; counted from free SiCl4's Si bonded to 4 Cl; its sort is unchecked against measurements", "r²SCAN": -3.88, "RPBE": -3.91, "PBEsol": -3.66}, {"member": "SiBr4", "note": "2p3/2 of Si in Br3Si, bonded to 3 Br, and to 3 Cu of the surface; counted from free SiBr4's Si bonded to 4 Br; its sort is unchecked against measurements", "r²SCAN": -3.47, "RPBE": -3.45, "PBEsol": -3.23}, {"member": "SiI4", "note": "2p3/2 of Si in ISi, bonded to I, and to 3 Cu of the surface; counted from free SiI4's Si bonded to 4 I; its sort is unchecked against measurements", "r²SCAN": -4.58, "RPBE": -4.46, "PBEsol": -4.18}], "agreement": {"margin": 0.1, "all methods": {"on_each_member's_sign": {"agree": 3, "disagree": 0}, "on_each_pair's_order": {"agree": 3, "disagree": 0}}, "RPBE against r²SCAN": {"on_each_member's_sign": {"agree": 3, "disagree": 0}, "on_each_pair's_order": {"agree": 3, "disagree": 0}, "mean_difference": 0.0367, "mean_absolute_difference_as_percent_of_the_mean_size": 1.4, "mean_absolute_difference_in_changes_between_members_as_percent_of_their_mean_size": 13.5}, "PBEsol against r²SCAN": {"on_each_member's_sign": {"agree": 3, "disagree": 0}, "on_each_pair's_order": {"agree": 3, "disagree": 0}, "mean_difference": 0.287, "mean_absolute_difference_as_percent_of_the_mean_size": 7.2, "mean_absolute_difference_in_changes_between_members_as_percent_of_their_mean_size": 16.2}}}, {"quantity": "shift from the substrate's own line, of a surface atom that the species has changed, in eV", "methods_and_checks": ["Plane-wave PAW DFT in VASP 6.6.1, as the difference of total energies with and without a core hole, corrected on a surface for the hole's periodic images. Each functional takes the same structure, which r²SCAN+rVV10 in our DFT code relaxed, mostly from a learned potential's proposal. Each element's binding energies are tied to one measured line, so the functionals' agreement on their size shows little, and it's their changes between members that test them. The runs have a frozen core, and on our test molecules r²SCAN's 2p shifts of Al, Si, P and S were on average 6 to 7% larger than all-electron PySCF's, by up to 0.6 eV, and some metals' were off by as large a share or more. A small shift whose initial- and final-state parts nearly cancel can be off by a larger one. A member with unlike atoms of an element gives the sort that its note names. Unless the quantity names an element, that atom can be of another element from one member to the next, as the one that binds comes first. Outside metals each face has its own zero, its vacuum level, so a change of binding energy between faces includes that of their potentials, and spectra wouldn't show it as it stands. Members can differ in their site and coverage, and their own records have the known errors."], "members": [{"member": "SiCl4", "note": "2p3/2 of surface Cu bonded to 9 Cu, and to Si of the species; its sort is unchecked against measurements", "r²SCAN": 0.47, "RPBE": 0.46, "PBEsol": 0.46}, {"member": "SiBr4", "note": "2p3/2 of surface Cu bonded to 9 Cu, and to Si of the species; its sort is unchecked against measurements", "r²SCAN": 0.14, "RPBE": 0.13, "PBEsol": 0.13}, {"member": "SiI4", "note": "2p3/2 of surface Cu bonded to 9 Cu, and to Si of the species; its sort is unchecked against measurements", "r²SCAN": 0.28, "RPBE": 0.29, "PBEsol": 0.28}], "agreement": {"margin": 0.1, "all methods": {"on_each_member's_sign": {"agree": 3, "disagree": 0}, "on_each_pair's_order": {"agree": 3, "disagree": 0}}, "RPBE against r²SCAN": {"on_each_member's_sign": {"agree": 3, "disagree": 0}, "on_each_pair's_order": {"agree": 3, "disagree": 0}, "mean_difference": -0.00333, "mean_absolute_difference_as_percent_of_the_mean_size": 3.4, "mean_absolute_difference_in_changes_between_members_as_percent_of_their_mean_size": 6.1}, "PBEsol against r²SCAN": {"on_each_member's_sign": {"agree": 3, "disagree": 0}, "on_each_pair's_order": {"agree": 3, "disagree": 0}, "mean_difference": -0.00667, "mean_absolute_difference_as_percent_of_the_mean_size": 2.2, "mean_absolute_difference_in_changes_between_members_as_percent_of_their_mean_size": 3.0}}}]}